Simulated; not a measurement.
{"formula": "Sc3Mg4Ag", "space_group": "P4/mmm", "property": "orbital make-up of the electronic states", "method": {"name": "r²SCAN, with Löwdin's projections of the states", "program": "our DFT code", "known_error": "In our tests on 61 crystals, our DFT code and VASP agreed within 0.05 eV on a centre and 1 point on a share nine times in ten, but another choice of orbitals often changes a share by 10 to 60% of itself, and typically moves a centre by 0.1 eV, or by 0.3 for an early metal's d and 0.7 for a metal's p."}, "notes": ["Our DFT code projects the states on free atoms' orbitals, made orthogonal by Löwdin's method, and our own script averages over energy, so counts and shares are approximate.", "A shell's centre is the mean energy of the middle 80% of its filled states, over all its element's atoms, and its marks are the means around their 10% and 90% points. Its count includes its share of the bonds, so a formally empty shell has one too.", "Energies are from the Fermi level, and states are counted down to −12 eV, or −17 for Sc 3d. A shell may have gaps between its marks, so its centre is a mean and needn't be a level. Weight in a distant band can pull a mark far out, and the centre too.", "Densities of states are of both spins, and are converged to about 5%, except beside narrow peaks and in dips. Those at the Fermi level are averaged over about 0.1 eV, so beside a steep edge they take in its tail.", "The rest of the states lies in shells that aren't named, such as most elements' outer s, or in no orbital, as between the atoms. Most metals' empty p shells aren't projected on, so their neighbours' counts and shares take in part of that weight.", "The d shell of Sc is wide enough to take in part of the neighbours' states, so its weight in the filled states and at the Fermi level can be too high."], "caution": "The crystal's structure or ground state is in some doubt; see the notes after the results.", "values": {"filled_shells": {"Sc 3d": {"electrons_per_atom": 2.1, "centre_eV": -0.88, "lower_mark_eV": -2.5, "upper_mark_eV": -0.1}, "Ag 4d": {"electrons_per_atom": 9.9, "centre_eV": -5.17, "lower_mark_eV": -5.6, "upper_mark_eV": -4.7}}, "states_at_the_fermi_level_per_eV_per_atom": 0.7, "mean_states_per_eV_per_atom_in_ranges_from_the_fermi_level": {"−1.5 to 0 eV": 0.71, "−0.3 to 0 eV": 0.98, "0 to 0.3 eV": 0.53, "0 to 1.5 eV": 0.77}, "shares_at_the_fermi_level_percent": {"Sc 3d": 68, "the rest": 31}, "states_at_the_fermi_level_per_eV_per_atom_of_its_element": {"Sc 3d": 1.28, "Ag 4d": 0.027}}, "structure": {"cell": {"a": 3.495, "c": 14.37}, "sites": [["Sc", "1a", 0, 0, 0], ["Sc", "2g", 0, 0, 0.2566], ["Mg", "2h", 0.5, 0.5, 0.129], ["Mg", "2h", 0.5, 0.5, 0.3936], ["Ag", "1b", 0, 0, 0.5]], "relaxed_in": "r²SCAN", "starting_structure": "a calculated one from the Alexandria database"}, "ground_state": {"method": "r²SCAN", "program": "our DFT code", "energy_above_hull_meV_per_atom": 25, "magnetic_order": "antiferromagnetic", "kind_of_order_is_decided_in_this_method": false}, "notes_on_the_results": {"notes": ["Within 1.5 eV of the Fermi level the density of states, per eV and atom and averaged over about 0.1 eV, is highest (1.09) at −0.20 eV. It stays above half of that from −1.28 to +0.13 eV. Within 1.5 eV of the Fermi level it is lowest (0.45) at +0.30 eV.", "The remaining notes are on the crystal's structure and ground state.", "The magnetic order is undecided, since the lowest states are too close to rank with confidence. DFT often gives a metal weak moments that the real one lacks, so this one's may not be real."]}, "run_times": {"this_property": ["Our DFT code, r²SCAN single point with density of states (16 atoms, 300 k-points, 1,083-point k-mesh for the density of states, spin-polarised): 55 s on 16 vCPUs (AMD EPYC)."]}}